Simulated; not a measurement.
{"formula": "Mg3RhAg", "space_group": "Cmcm", "property": "plasma frequency and Fermi velocity", "method": {"name": "r²SCAN", "program": "The DFT code and BoltzTraP2 26.3.1", "known_error": "In our tests on 28 metals, its plasma frequencies missed the measured ones by 13% in the median and were mostly too high, most of all in the magnets Fe and FeSn, at 1.7 and 2.6 times the measured."}, "notes": ["BoltzTraP2 interpolated the bands from 523 irreducible k-points. The sums over the Fermi surface are at 300 K, without spin–orbit coupling. The plasma frequency is Drude's, unscreened. All electrons are taken to have one mean free path λ, which isn't calculated. Correlations that make electrons heavier are left out."], "structure": {"cell": {"a": 4.578, "b": 16.389, "c": 4.586}, "sites": [["Mg", "4c", 0, 0.0612, 0.25], ["Mg", "4c", 0, 0.2491, 0.25], ["Mg", "4c", 0, 0.4345, 0.25], ["Rh", "4c", 0, 0.8481, 0.25], ["Ag", "4c", 0, 0.6565, 0.25]], "relaxed_in": "r²SCAN", "starting_structure": "a calculated one from the Alexandria database"}, "values": {"plasma_frequency_eV": 5.66, "rms_fermi_velocity_1e5_m_per_s": 7.66, "resistivity_times_mean_free_path_1e-16_ohm_m2": 12.4, "lowest_plasma_frequency_eV": 4.67, "highest_plasma_frequency_eV": 6.13, "resistivity_times_mean_free_path_along_best_axis_1e-16_ohm_m2": 10.1, "resistivity_times_mean_free_path_along_worst_axis_1e-16_ohm_m2": 20.4}, "ground_state": {"method": "r²SCAN", "program": "dft", "energy_above_hull_meV_per_atom": 36, "magnetic_order": "none"}, "notes_on_the_results": {"notes": ["The plasma frequency is 6.13 eV along c, 6.07 along a and 4.67 along b, with a root mean square of 5.66. On their own k-mesh, these sums have 0.36 states per eV and atom at the Fermi level.", "The resistivity times λ is 10.1 × 10⁻¹⁶ Ω m² along c, 10.5 along a and 20.4 along b, with a harmonic mean of 12.4."]}, "run_times": {"this_property": ["r²SCAN single point with band energies, 5 runs (10 atoms, 280 k-points): from 7 s (bands at 84 k-points) to 17 s (bands at 204 k-points) on 16 vCPUs (AMD EPYC), summing to 65 s.", "BoltzTraP2, band interpolation and Boltzmann transport, 3 runs (10 atoms, 7 bands): from 9 s (204 irreducible k-points) to 13 s (523 irreducible k-points) on 4 vCPUs (AMD EPYC), summing to 33 s.", "Together these used 20 vCPU-minutes."]}}